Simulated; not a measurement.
{"formula": "Ti3O3N2", "space_group": "Cmcm", "property": "vacancy", "of": {"defect": "O vacancy", "site": ["O", "8f", 0, 0.0449, 0.118], "charge": 0}, "method": {"name": "r²SCAN supercell, relaxed in a fixed cell", "program": "dft", "known_error": "In 25 pure metals the vacancy's energy was 0.3 eV from the measured one on average and up to 1.1 eV off, and O's in twelve oxides 0.8 eV and up to 1.9; no alloy or metallic compound was checked, and of magnetic compounds only two oxides, whose O vacancies were 0.3 and 0.9 eV too high."}, "notes": ["It is in a supercell of 96 atoms that repeats every 10.5 Å.", "In the compound the chemical potential of O is at most its element's, and wherever it is lower, the vacancy costs less by as much.", "This functional tends to spread electrons that may really be localised, with a distortion and a deep level, and no starting structure was made to localise a single one.", "Only the neutral defect was calculated, though in a crystal with a gap a charged one may cost less.", "An element's sites are numbered in the order in which the structure lists them.", "The remaining notes are on the crystal's structure and ground state.", "The gap in r²SCAN is typically 20 to 30% too narrow, by our tests."], "caution": "Some of these results are doubtful; see the notes after them.", "values": {"formation_energy_with_its_atom_put_in_its_element_eV": 5.0, "the_same_with_no_atom_moved_eV": 5.88, "element_as": "O₂ molecules", "change_of_net_moment_muB": 0.0}, "structure": {"cell": {"a": 3.814, "b": 9.749, "c": 9.833}, "sites": [["Ti", "4c", 0, 0.1992, 0.25], ["Ti", "8f", 0, 0.1433, 0.5528], ["O", "4c", 0, 0.7511, 0.25], ["O", "8f", 0, 0.0449, 0.118], ["N", "8f", 0, 0.3071, 0.0772]], "relaxed_in": "r²SCAN", "starting_structure": "a calculated one from the Materials Project"}, "ground_state": {"method": "r²SCAN", "program": "dft", "energy_above_hull_meV_per_atom": 14, "magnetic_order": "none"}, "notes_on_the_results": {"notes": ["Of the sites that DFT relaxed, the cheapest is O2.", "Relaxing moves the nearest atoms: 3 Ti by 0.25 Å outwards on average. The only distance that shortens by 0.4 Å or more, to under 3.6 Å, is N–O, from 3.93 to 3.40 Å.", "The crystal's gap in r²SCAN is 1.86 eV, and the vacancy leaves 2.0 electrons in the conduction band or near it. Electrons or holes crowd the band of so small a cell, and an estimate of that, 0.18 eV, has been taken off the energy. Even so, the vacancy's energy can lie 0.5 eV from a lone one's.", "A learned potential (PET-OMat) gave DFT its first guesses, and found no other low minimum by pushing the atoms around this vacancy. From the undistorted crystal, DFT reached the same energy. Also relaxed: O1, 0.43 eV higher (its largest move is Ti's 0.09 Å and its highest filled level lies about 1.5 eV above the valence band)."]}, "run_times": {"this_property": ["The learned potential PET-OMat, relaxations of a supercell with a vacancy (95 atoms, 2 defect positions): 52 s on 16 vCPUs (Intel Xeon).", "r²SCAN relaxation in a fixed cell, 4 runs (8 k-points): from 38 s (95 atoms, 6 steps) to 84 s (95 atoms, 11 steps) on 16 vCPUs (AMD EPYC), summing to 4.0 min.", "r²SCAN single point, 9 runs (95 atoms): from 24 s (8 k-points) to 79 s (8 k-points, spin-polarised) on 16 vCPUs (AMD EPYC), summing to 8.3 min.", "r²SCAN single point, 2 runs (16 atoms): 10 s (48 k-points) and 17 s (108 k-points) on 4 vCPUs (AMD EPYC).", "Together these used 3.6 vCPU-hours.", "Its runs, timed or not, include those on the perfect crystal, but not any shared ones behind its element's energy."]}}